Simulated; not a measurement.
{"formula": "AgCu3Pd4O12", "space_group": "Im-3", "property": "altermagnetism and spin splitting", "method": {"name": "r²SCAN+U (U = 3 eV on Cu)", "program": "dft", "known_error": "Its classing of a given order agreed with a second analysis for all 137 antiferromagnets in our tests, so it is as sure as the calculated order and structure."}, "notes": ["These values belong to the calculated collinear order, which may well not be the real one, and another order would have others.", "The remaining notes are on the crystal's structure and ground state.", "r²SCAN+U can choose the wrong magnetic order, or give one to a crystal that really has none."], "caution": "The crystal's structure or ground state is in some doubt; see the notes after the results.", "structure": {"cell": {"a": 7.444}, "sites": [["Ag", "2a", 0, 0, 0], ["Cu", "6b", 0, 0.5, 0.5], ["Pd", "8c", 0.25, 0.25, 0.25], ["O", "24g", 0, 0.1748, 0.3174]], "relaxed_in": "r²SCAN+U (U = 3 eV on Cu)", "starting_structure": "a calculated one from the Open Quantum Materials Database"}, "values": {"is_altermagnet": false, "largest_spin_moment_within_a_sphere_μB": 0.43}, "ground_state": {"method": "r²SCAN+U", "program": "dft", "energy_above_hull_meV_per_atom": 87, "magnetic_order": "antiferromagnetic"}, "notes_on_the_results": {"notes": ["In the calculated order, spins are opposed in 1/3 of the Cu–Cu pairs at 3.72 Å and in 2/3 at 5.26 Å. The real crystal's pattern can be another.", "It isn't an altermagnet, since a translation takes one spin's atoms to the other's, which makes the two spins' bands the same at every k-point. None of the orders that were searched is one.", "The remaining notes are on the crystal's structure and ground state.", "The crystal comes out as a metal with its U, which suits insulators: a U favours moments, and an order of charges or orbitals that would open a gap can be missed."]}}